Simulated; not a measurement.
{"formula": "La2MgTiO6", "space_group": "P2_1/c", "property": "the electronic and static permittivities, Born charges and optical vibrations at Γ", "method": {"name": "the dielectric response, starting from the crystal as relaxed in r²SCAN0", "program": "our DFT code", "run_in": "r²SCAN0", "by_quantity": ["birefringence: r²SCAN0, of the electrons alone, at long wavelengths; in size", "refractive index: r²SCAN0, of the electrons alone, at long wavelengths"], "in_general": "Perturbation theory gives the electronic permittivity and, except in most magnets, the Born charges. Where it can't take the ground state's functional, another stands in. Harmonic vibrations give the ions' part. Against measurements, r²SCAN's electronic permittivity was typically 5% off (HSE06's 2%), at worst 31% high or 66% low, and the top frequency 3%. Across 120 crystals, r²SCAN's static permittivity was typically 4% off below 20, and 21% above. Our DFT code gives the electrons' response and force constants. A repeat uses VASP. Our own scripts take slopes where runs give only forces or Berry phases, impose symmetry and sum rules, find the modes, and apply Gonze and Lee's formulas.", "caveats": ["Our DFT code calculated the response to a field and the vibrations at Γ by perturbation theory in r²SCAN0, for the relaxed crystal. The force constants come from a coarser k-mesh than usual, and are corrected by the change that r²SCAN shows between the two. The field's k-mesh was a little too coarse. So the response is corrected by two thirds of the change that r²SCAN shows from that mesh to a converged one, since HSE06's electronic permittivity changed by about that share in our tests."]}, "values": {"electronic_permittivity": 4.28, "static_permittivity": 28.5, "refractive_index": 2.07, "birefringence": 0.03, "lowest_optical_vibration_at_Γ_in_cm⁻¹": 86, "highest_vibration_at_Γ_without_the_longitudinal_shift_in_cm⁻¹": 746, "highest_vibration_at_Γ_with_the_longitudinal_shift_in_cm⁻¹": 746}, "structure": {"cell": {"a": 5.531, "b": 5.553, "c": 9.574, "beta": 125.21}, "sites": [["La", "4e", 0.2561, 0.0306, 0.7495], ["Mg", "2a", 0, 0, 0], ["Ti", "2d", 0.5, 0, 0.5], ["O", "4e", 0.1815, 0.0161, 0.2574], ["O", "4e", 0.2649, 0.7102, 0.0396], ["O", "4e", 0.3316, 0.2234, 0.0411]], "relaxed_in": "r²SCAN0", "starting_structure": "a measured one from the Crystallography Open Database"}, "notes_on_the_results": {"notes": ["Our DFT code calculated the response to a field and the vibrations at Γ by perturbation theory in r²SCAN0, for the relaxed crystal. The force constants come from a coarser k-mesh than usual, and are corrected by the change that r²SCAN shows between the two. The field's k-mesh was a little too coarse. So the response is corrected by two thirds of the change that r²SCAN shows from that mesh to a converged one, since HSE06's electronic permittivity changed by about that share in our tests. Uncorrected, its mean is 4.24.", "Electronic permittivity ε∞, with the ions held: 4.26 along b, and from 4.23 to 4.36 in the plane of a and c, with a mean of 4.28. Well below the gap and above the vibrations, the mean gives a refractive index of 2.070, and the birefringence is 0.030.", "Born charges in e, as means over directions: La +4.20, Mg +2.39, Ti +5.03, O1 −2.64 (principal values −3.35, −2.52 and −2.06), O2 −2.62 (principal values −3.26, −2.35 and −2.26), O3 −2.64 (principal values −3.40, −2.35 and −2.16).", "Static permittivity, with the ions free and the cell held: 30.0 along b, and from 26.8 to 28.7 in the plane of a and c, with a mean of 28.5. Of the 24.2 that the ions add to the mean, 5.86 comes from the vibration at 163 cm⁻¹ (kinetic energy 50% O, 35% La and 11% Ti), 5.08 from that at 167 cm⁻¹ (55% O and 31% La) and 4.73 from that at 178 cm⁻¹ (51% O, 33% La and 12% Ti). The lowest vibration that adds 0.1 or more is at 104 cm⁻¹ (89% La), and adds 0.20. The polar vibrations' mean frequency, weighted by what each adds and taken over inverse squares, is 193 cm⁻¹.", "Optical vibrations at Γ, without the longitudinal shift, run from 86 to 746 cm⁻¹, and number 57. The lowest one's kinetic energy is 84% La and 16% O, and the highest one's 100% O. With the field that a long polar wave brings, the polar vibrations reach 715 cm⁻¹ at most, so the highest frequency is still the 746 of one that isn't polar."]}, "run_times": {"this_calculation": ["Our DFT code, r²SCAN0 DFPT Γ-point phonons with their ground state (20 atoms, 18 k-points): 25 min on 16 vCPUs (AMD EPYC).", "Our DFT code, r²SCAN DFPT Γ-point phonons with their ground state, 2 runs (20 atoms): 5.3 min (18 k-points) and 8.7 min (36 k-points) on 16 vCPUs (Intel Xeon).", "Our DFT code, r²SCAN0 single point (20 atoms, 12 k-points): 41 s on 16 vCPUs (AMD EPYC).", "Our DFT code, r²SCAN0 DFPT permittivity and Born charges with their ground state (20 atoms, 12 k-points): 5.3 min on 16 vCPUs (Intel Xeon).", "Our DFT code, r²SCAN DFPT permittivity and Born charges with their ground state, 2 runs (20 atoms): 39 s (12 k-points) and 4.0 min (36 k-points, 144-point k-mesh for the field's response in a reduced basis) on 16 vCPUs.", "Together these used 13 vCPU-hours."]}}